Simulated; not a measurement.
{"formula": "ScHf5Fe6", "space_group": "Immm", "property": "Mössbauer parameters", "of": {"nucleus": "57Fe"}, "method": {"name": "r²SCAN", "program": "dft", "known_error": "In our tests its isomer shifts missed 37 measured ones by 0.07 mm/s on average, and its splittings were typically a quarter off, but far more in FeSi, FeP and FeSe and where d orbitals are nearly degenerate."}, "notes": ["The parameters are for atoms at rest. Velocities are for the γ ray of 14.41 keV. The splitting has the sign of eQVzz, for the excited level's tabulated quadrupole moment Q of +160 mb (Stone, IAEA, INDC(NDS)-0833, 2021). A site's number counts its element's sites in the structure's order.", "The isomer shift is against α-iron, at room temperature, from the density at the nucleus by a straight line that is fitted to the measured shifts of 37 sites.", "Spin–orbit coupling is left out, which can move the gradients at and beside Hf. In our tests it moved some heavy elements' by next to nothing, and Bi's in Bi₂Se₃ by over half.", "The remaining notes are on the crystal's structure and ground state.", "r²SCAN puts the magnetic metals Cr, Fe and Co too low in energy beside many of their compounds, so one that has been made can seem unstable, most of all where that element is among its competing phases."], "caution": "Some of these results are doubtful; see the notes after them.", "values": {"sites": {"Fe1": {"isomer_shift_mm_per_s": -0.15, "quadrupole_splitting_mm_per_s": -0.07, "Vzz_1e21_V_per_m2": -0.39, "asymmetry": 0.66, "Vzz_axis": "along b"}, "Fe2": {"isomer_shift_mm_per_s": -0.15, "quadrupole_splitting_mm_per_s": 0.03}}, "mean_isomer_shift_mm_per_s": -0.15}, "structure": {"cell": {"a": 4.408, "b": 6.235, "c": 13.224}, "sites": [["Sc", "2a", 0, 0, 0], ["Hf", "2d", 0.5, 0, 0.5], ["Hf", "4i", 0, 0, 0.3331], ["Hf", "4j", 0.5, 0, 0.1647], ["Fe", "4h", 0, 0.2457, 0.5], ["Fe", "8l", 0, 0.2522, 0.1683]], "relaxed_in": "r²SCAN", "starting_structure": "a calculated one from the Alexandria database"}, "ground_state": {"method": "r²SCAN", "program": "dft", "energy_above_hull_meV_per_atom": 95, "magnetic_order": "none"}, "notes_on_the_results": {"notes": ["At Fe1, a coarser mesh of k-points changes the quadrupole splitting by 0.01 mm/s.", "At Fe2, a coarser mesh of k-points changes the quadrupole splitting by 0.02 mm/s.", "So its gradient, in 10²¹ V/m², isn't given as a value: Vzz = +0.171 at 33° to its shortest bond (to Hf) and η = 0.78.", "By Löwdin's projections, Fe1's d orbitals hold 7.00 electrons, and dxy + dx²−y² − (dxz + dyz)/2 − dz² is −0.01, with z along the axis of Vzz; Fe2's d orbitals hold 6.98 electrons, and dxy + dx²−y² − (dxz + dyz)/2 − dz² is +0.01, with z along the axis of Vzz. These counts move charge from anions to cations, so they compare only between sites with like neighbours, and to about 0.03 electron. A positive imbalance makes Vzz more positive, but uneven p orbitals, which aren't counted, often outweigh it."]}, "run_times": {"this_property": ["r²SCAN single point with electric field gradients (12 atoms, 1,080 k-points): 32 s on 16 vCPUs (AMD EPYC).", "r²SCAN single point with electric field gradients (12 atoms, 480 k-points): 65 s on 4 vCPUs (AMD EPYC).", "r²SCAN single point (12 atoms, 480 k-points): 79 s on 4 vCPUs (AMD EPYC).", "Together these used 18 vCPU-minutes."]}}